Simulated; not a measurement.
{"formula": "Cu2MgSnTe4", "space_group": "I-4", "property": "Seebeck coefficient against doping and temperature", "of": {"carriers": "electrons"}, "method": {"name": "Boltzmann equation at a constant relaxation time, on HSE06's bands with spin–orbit coupling, as our own script fitted them to its levels and r²SCAN's", "program": "The DFT code and BoltzTraP2 26.3.1", "known_error": "In our tests on five undoped semimetals at 300 K, it had the wrong sign in two, and missed the measured coefficients by 8 to 79 μV/K, while it gave another, Fe₂VAl, a false gap of about 1 eV. In later tests with the DFT code on ScAs and WSi₂, whose bands overlap by over 1 eV, it had the right signs, and missed their small coefficients by up to 7 μV/K. In our tests on 16 doped crystals with gaps under 1 eV in r²SCAN, it missed 66 measured coefficients by 20 μV/K in the median, and nine in ten by under 70."}, "notes": ["BoltzTraP2 interpolated the bands from 270 k-points that symmetry leaves distinct, and misses further points near the edges by about 2 meV.", "The undoped values hang on the gap, and the coefficient above all on the assumption that electrons and holes have the same relaxation time. At 300 K they hold only for a perfect crystal, since a real one's defects can outnumber so few carriers.", "Each mass is that of one parabolic band with as many electrons and the same conductivity or Seebeck coefficient. Those are of the electrons alone, and count the undoped crystal's own among them.", "The values without an axis are for grains of all orientations side by side.", "While one sign of carrier conducts, the coefficient depends on how the relaxation time changes with energy, and not on its length. The second set of values has scattering in proportion to the density of states, which in doped crystals missed measurements by more, nearly always falling short, and sometimes had the wrong sign.", "Doping only moves the Fermi level in the static crystal's bands, which is crude at 10²¹ per cm³. Phonon drag and polarons are left out, and whether the crystal can be so doped or so heated isn't calculated.", "The remaining notes are on the crystal's structure and ground state.", "The ground state's two gaps alone don't show whether spin–orbit coupling has inverted the bands.", "r²SCAN+rVV10 puts Cu's and Ag's filled d levels too high, so such a compound's gap is typically 0.6 to 1.1 eV too narrow, and can close.", "With spin–orbit coupling a gap in r²SCAN+rVV10 is usually too narrow, unless the bands are inverted, so it needn't be nearer the real one than the gap without."], "values": {"net_doping_per_cm3": [1e+18, 1e+19, 1e+20, 1e+21], "seebeck_coefficient_microvolt_per_K": {"300 K": [-390, -202, -69, -30], "600 K": [-469, -298, -134, -60], "900 K": [-176, -339, -191, -84]}, "seebeck_coefficient_with_scattering_by_density_of_states_microvolt_per_K": {"300 K": [-332, -148, -25, 17], "600 K": [-407, -226, -60, 23], "900 K": [-224, -265, -100, 12]}, "seebeck_coefficient_by_axis_microvolt_per_K": {"a": {"300 K": [-392, -205, -72, -34], "600 K": [-476, -303, -140, -66], "900 K": [-212, -351, -200, -91]}, "c": {"300 K": [-384, -197, -60, -1], "600 K": [-448, -282, -111, -12], "900 K": [-71, -298, -154, -29]}}, "conductivity_over_relaxation_time_1e18_per_ohm_m_s": {"300 K": [0.1, 1.0, 8.9, 43], "600 K": [0.096, 0.91, 8.0, 41], "900 K": [0.28, 0.81, 6.8, 38]}, "conductivity_over_relaxation_time_by_axis_1e18_per_ohm_m_s": {"a": {"300 K": [0.11, 1.1, 10, 57], "600 K": [0.11, 1.0, 9.3, 54], "900 K": [0.32, 0.94, 8.1, 50]}, "c": {"300 K": [0.082, 0.8, 6.4, 15], "600 K": [0.072, 0.67, 5.4, 15], "900 K": [0.21, 0.54, 4.1, 14]}}, "undoped_seebeck_coefficient_microvolt_per_K": {"300 K": -250, "600 K": -142, "900 K": -84}, "undoped_seebeck_coefficient_with_scattering_by_density_of_states_microvolt_per_K": {"300 K": -456, "600 K": -269, "900 K": -169}, "undoped_seebeck_coefficient_by_axis_microvolt_per_K": {"a": {"300 K": -288, "600 K": -178, "900 K": -124}, "c": {"300 K": -156, "600 K": -49, "900 K": 28}}, "undoped_conductivity_over_relaxation_time_1e18_per_ohm_m_s": {"300 K": 4.5e-05, "600 K": 0.025, "900 K": 0.26}, "undoped_conductivity_over_relaxation_time_by_axis_1e18_per_ohm_m_s": {"a": {"300 K": 4.9e-05, "600 K": 0.027, "900 K": 0.29}, "c": {"300 K": 3.9e-05, "600 K": 0.02, "900 K": 0.21}}, "undoped_carriers_of_each_sign_per_cm3": {"300 K": 280000000000000.0, "600 K": 1.7e+17, "900 K": 2.1e+18}, "fermi_level_above_the_conduction_band_bottom_eV": {"300 K": [-0.05, 0.02, 0.15, 0.42], "600 K": [-0.16, -0.04, 0.13, 0.4], "900 K": [-0.23, -0.12, 0.08, 0.37]}, "conductivity_mass_in_electron_masses": {"300 K": [0.28, 0.28, 0.31, 0.66], "600 K": [0.31, 0.31, 0.35, 0.69], "900 K": [0.37, 0.37, 0.42, 0.74]}, "seebeck_mass_in_electron_masses": {"300 K": [0.45, 0.46, 0.51, 1.0], "600 K": [0.5, 0.5, 0.56, 1.0], "900 K": [0.58, 0.58, 0.64, 0.98]}, "highest_power_factor_over_relaxation_time_1e10_W_per_m_K2_s": {"300 K": 4.9, "600 K": 15, "900 K": 29}, "doping_at_that_power_factor_per_cm3": {"300 K": 4e+19, "600 K": 8e+20, "900 K": 5e+20}, "seebeck_coefficient_at_that_power_factor_microvolt_per_K": {"300 K": -118, "600 K": -63, "900 K": -112}, "with_a_coefficient_of_at_least_100_microvolt_per_K": {"highest_power_factor_over_relaxation_time_1e10_W_per_m_K2_s": {"600 K": 14}, "doping_at_that_power_factor_per_cm3": {"600 K": 1e+20}, "seebeck_coefficient_at_that_power_factor_microvolt_per_K": {"600 K": -116}}, "gap_of_these_bands_eV": 0.54}, "structure": {"cell": {"a": 6.178, "c": 12.358}, "sites": [["Cu", "2a", 0, 0, 0], ["Cu", "2c", 0, 0.5, 0.25], ["Mg", "2b", 0, 0, 0.5], ["Sn", "2d", 0, 0.5, 0.75], ["Te", "8g", 0.2196, 0.2509, 0.1233]], "relaxed_in": "r²SCAN+rVV10", "starting_structure": "a calculated one from the Open Quantum Materials Database"}, "ground_state": {"method": "r²SCAN+rVV10", "program": "dft", "energy_above_hull_meV_per_atom": 30, "magnetic_order": "none"}, "notes_on_the_results": {"notes": ["The bands are r²SCAN's, corrected by a fit to HSE06's own levels at 35 k-points. Near the edges the fit misses a point that is left out of it by about 7 meV, on average.", "The bands have a gap of 0.54 eV, against a gap of 0.08 eV in r²SCAN with spin–orbit coupling. HSE06 was made self-consistent on a thin k-mesh, which can widen a narrow gap by about 0.05 eV.", "Within 0.3 eV of their bottom, the conduction bands have minima at the zone-boundary point k = (0.5, 0.5, 0) (2 valleys), at Γ (one valley, 0.07 eV higher) and at the zone-boundary point k = (0, 0, 1) (one valley, 0.29 eV higher). Here k is in the reciprocal axes of the conventional cell. Valleys with a barrier of under 15 meV between them count as one.", "The undoped crystal's own electrons and holes change the coefficient by 10 μV/K or more up to 10¹⁸ per cm³ at 600 K and up to 10¹⁹ at 900 K, and the second set's often at heavier doping and lower temperature too. Those values hang on the gap, and on giving electrons and holes the same relaxation time.", "The highest power factor is sought among the dopings of 10¹⁷ to 10²¹ per cm³ that give the coefficient the carriers' own sign, and leave the Fermi level within 0.5 eV of the gap. At 600 K its coefficient is under 100 μV/K in size, so the carriers' own conduction of heat would leave a poor thermoelectric."]}, "run_times": {"this_property": ["r²SCAN single point, 2 runs (8 atoms): 8 s (36 k-points) and 13 s (144 k-points) on 4 vCPUs (AMD EPYC).", "r²SCAN single point with band energies, 3 runs (8 atoms, 5×5×5 k-mesh): from 11 s (bands at 3 k-points) to 29 s (bands at 80 k-points) on 4 vCPUs (AMD EPYC), summing to 53 s.", "r²SCAN+SOC single point with band energies, 7 runs (8 atoms, 75 k-points): from 12 s (bands at 5 k-points) to 41 s (bands at 104 k-points) on 16 vCPUs (AMD EPYC), summing to 2.7 min.", "Gaussian-process model of a hybrid's correction to the bands, 3 runs: 1 to 2 s each on 4 vCPUs (Intel Xeon), summing to 4 s.", "HSE06+SOC single point with band energies, 2 runs (8 atoms, 16 k-points, light settings): 2.2 min (bands at 18 k-points) and 2.3 min (bands at 12 k-points) on 16 vCPUs (AMD EPYC).", "BoltzTraP2, band interpolation and Boltzmann transport (8 atoms, 8 bands, 270 irreducible k-points): 8 s on 4 vCPUs (Intel Xeon).", "BoltzTraP2, band interpolation and search for valleys (8 atoms, 8 bands, 270 irreducible k-points): 7 s on 4 vCPUs (Intel Xeon).", "Together these used 2.0 vCPU-hours."]}}